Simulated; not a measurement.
{"formula": "GeSe", "space_group": "Fm-3m", "property": "lattice thermal conductivity", "of": {"temperature_K": 600}, "method": {"name": "the phonons' Boltzmann equation by relaxation times, with three-phonon and isotope scattering but none by electrons, and wave-like tunnelling between branches, on forces from r²SCAN", "program": "The DFT code and phono3py 4.13, with our own scripts for the force constants", "known_error": "In our tests near 300 K, some in PBEsol, crystals that were too anharmonic for this method or had imaginary modes came out at 0.3 to 4 times the measured value."}, "notes": ["In r²SCAN the crystal has no gap, or one of under 0.1 eV. Heat that electrons carry, which is most of a good metal's, is left out, and so is their scattering of phonons. In our test, InAs, InSb and black phosphorus, whose calculated gaps are under 0.1 eV, came within 13% of their measured conductivities. Cu, TiC and θ-TaN came within 15% of the lattice's part in published calculations that have that scattering, but W was 4 times as high. Al was about 2 to 3.5 times as high as published even without it. TiN, HfN, TaC and NbC, which were checked for their high values, were 4 to 9 times as high as published lattice parts.", "The supercells' electrons are smeared by 0.2 eV, which weakens any anomaly that comes from the Fermi surface.", "The remaining notes are on the crystal's structure and ground state.", "A real form can lie above another if it is made at high pressure or temperature. DFT can also misrank two forms, as r²SCAN puts rutile above anatase, and hcp Co above bcc."], "caution": "Some of these results are doubtful; see the notes after them.", "structure": {"cell": {"a": 5.619}, "sites": [["Ge", "4a", 0, 0, 0], ["Se", "4b", 0.5, 0.5, 0.5]], "relaxed_in": "r²SCAN", "starting_structure": "a calculated one from the Materials Project"}, "values": {"conductivity_W_per_m_K": null}, "ground_state": {"method": "r²SCAN", "program": "dft", "energy_above_hull_meV_per_atom": 100, "magnetic_order": "none"}, "notes_on_the_results": {"notes": ["The conductivity isn't settled, since the fitted force constants give imaginary phonons, among them one of 104i cm⁻¹ at Γ, with 52% of its kinetic energy on Ge and 48% on Se. That may be the fit's error or a real instability.", "With the imaginary modes simply left out, phono3py gives 0.93 W/(m K) at 600 K, as a mean over directions. That is by relaxation times and tunnelling, and without four-phonon scattering. It may be far off, and counts as no value. In our test in DFT, five real crystals with modes of up to 110i cm⁻¹ came out at 0.3 to 1.9 times their measured conductivities.", "Its harmonic spectrum, by frozen waves, leaves it unsettled whether any mode is imaginary. The lowest came out at 113i cm⁻¹ at Γ. This metal's bands cross so steeply that the k-mesh of its ground state shows a gap. In our test on such a metal, KMo₃Se₃, a strongly imaginary mode vanished with three times the k-points along its chains.", "The remaining notes are on the crystal's structure and ground state.", "Another structure of this formula, one from Alexandria in space group R-3m, whose strongest bonds, judged by their lengths, form layers, lies 97 meV per atom below the crystal.", "The ground state's bands, in r²SCAN, touch or overlap only slightly, and that functional can close a real gap."]}, "run_times": {"this_property": ["Drawing of randomly displaced supercells: 1 s on 4 vCPUs (Intel Xeon).", "r²SCAN single point, 72 runs: from 7 s (20 atoms, 36 k-points) to 90 s (30 atoms, 4×4×4 k-mesh) on 16 vCPUs, summing to 22 min.", "r²SCAN single point, 4 runs: from 19 s (16 atoms, 45 k-points) to 27 s (18 atoms, 40 k-points) on 4 vCPUs (AMD EPYC), summing to 95 s.", "phono3py, harmonic phonons, after a fit of force constants to given forces (2 atoms, 9,261 q-points): 2 s on 16 vCPUs (AMD EPYC).", "phono3py, phonon Boltzmann transport by relaxation times with three-phonon scattering, after a fit of force constants to given forces (2 atoms, 9,261 q-points): 44 s on 16 vCPUs (AMD EPYC).", "Together these used 6.3 vCPU-hours."]}}